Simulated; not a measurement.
{"material": "TiB on 3C-SiC(110)", "family": "contacts to silicon carbide", "design": {"semiconductor": "3C-SiC", "face": "(110)", "contact": "TiB"}, "name": "TiB on 3C-SiC(110)", "semiconductor": "3C-SiC", "semiconductor_face": "(110)", "contact": "TiB", "contact_structure": "relaxed from COD 9008946", "contact_space_group": "Pnma", "spin": "none, so any magnetic order is left out", "terminating_element": null, "segregated_element": null, "method": "Periodic cells of alternating semiconductor and contact, each with two interfaces and its own orientation of the contact, which takes the strain. The learned potential PET-MAD chose each cell's endings and arrangement. Our DFT code then relaxed all but the semiconductor's middle in r²SCAN (PAW, 480 eV). A barrier joins r²SCAN's Fermi level to the bulk's HSE06 band edges through the electrostatic potential in that middle, with spin–orbit coupling in the valence edge. It and the interface energy are means of the cell's two interfaces. The interface energy is against the bulk semiconductor and the strained contact, whose strain energy is the learned potential's, at the chemical potentials given, which are in the middle of any range that is left free, and against the pure element for any added atoms. That with no reservoir has each cell at the potentials that favour it least, of those that the two crystals allow. A relaxation has settled once its forces are under 0.12 eV/Å and the next step promises under 0.03 eV, or once they are under 0.35 eV/Å and two steps have gained under 0.03 eV.", "check_against_measurements": {"summary": "This method failed its comparison with measurements on such contacts. Against 8 published barriers of cleanly laid or reacted contacts on bare 6H-SiC, it was 0.39 eV off (root mean square), and 0.18 eV too high on average. Seven more, on oxygen-covered 3C-SiC, were 0.71 eV too low. Over all 15, the difference between two contacts was 0.51 eV off, which is worse than the 0.41 eV of predicting none, and had the right sign in only 12 of 23 pairs that differ by 0.2 eV or more. Most compounds, and interface energies, are unchecked. The calculated gaps are 0.11 to 0.14 eV under the measured ones in Hara's thesis (Kyoto University). So these values are this method's, and aren't known to be a real contact's.", "properties": {}}, "notes": ["with one cell, the barrier is that of the arrangement found, and another search could give a different one", "every interface is clean and at 0 K; the search lets the outer 3 to 4 Å of each crystal mix, which for a reactive metal can take up most or all of the contact, as that may be only 11 Å thick", "the search is short and can miss the lowest arrangement, and the barriers have no image lowering or band bending", "the k-mesh is shifted to leave out the zone's centre, so states at a band's very edge aren't sampled; a negative barrier means that the Fermi level lies in the band, and its size is rough", "VASP supplied the band edges' small steps from the k-mesh to the true extrema, and the spin–orbit shift"], "caution": "Some of these results are doubtful; see the notes after them.", "electron_barrier_eV": -0.03, "hole_barrier_eV": 2.25, "hse06_band_gap_eV": 2.22, "interface_energy_J_per_m2": 0.97, "interface_energy_with_no_reservoir_J_per_m2": 2.05, "values_are": "means over the cells", "cells_without_a_result": 0, "barrier_standard_error_eV": 0.27, "barrier_standard_error_is": "from the 0.27 eV by which such a contact's cells usually scatter", "chemical_potentials_against_the_elements_eV": {"Si": -0.36, "C": -0.36, "Ti": -0.9, "B": -0.9}, "cells": [{"contact_face": "(100)", "contact_strains_percent": [1.0, -4.5], "area_angstrom2": 26.8, "formula": "C28B16Si28Ti20", "electron_barrier_eV": -0.03, "hole_barrier_eV": 2.25, "interface_energy_J_per_m2": 0.97, "k_mesh": [6, 6, 1], "largest_force_eV_per_angstrom": 0.053, "relaxation_settled": true, "thickest_mixed_layer_angstrom": 0.0, "contact_atoms": 36, "contact_atoms_over_3.6_angstrom_from_the_semiconductors": 24, "structure_from_the_learned_potential": {"lattice_angstrom": [[3.079, 4.354, 0.0], [-3.079, 4.354, 0.0], [0.001, 4.344, 35.723]], "species": ["Ti", "Ti", "B", "B", "B", "B", "Ti", "Ti", "Ti", "Ti", "C", "C", "Si", "Si", "C", "C", "Si", "Si", "Si", "C", "Si", "C", "Si", "C", "Si", "C", "Si", "C", "Si", "C", "Si", "C", "Si", "C", "Si", "C", "Si", "C", "Si", "C", "Si", "C", "Si", "C", "Si", "C", "Si", "C", "Si", "C", "Si", "Si", "C", "C", "Si", "Si", "C", "C", "C", "C", "Si", "Si", "Si", "Si", "C", "C", "Ti", "Ti", "Ti", "Ti", "B", "B", "B", "B", "Ti", "Ti", "Ti", "Ti", "B", "B", "B", "B", "Ti", "Ti", "Ti", "Ti", "B", "B", "B", "B", "Ti", "Ti"], "cartesian_positions_angstrom": [[1.543, 5.536, -12.793], [-1.536, 5.536, -12.793], [-1.536, 3.424, -11.861], [1.542, 3.424, -11.861], [0.002, 4.342, -11.524], [0.002, -0.011, -11.524], [0.002, 6.59, -10.582], [0.002, 2.236, -10.582], [-1.538, 4.417, -9.779], [1.541, 4.417, -9.779], [0.002, 3.305, -8.489], [0.002, 7.659, -8.489], [1.542, 2.192, -8.43], [-1.537, 2.192, -8.43], [-1.539, 5.419, -6.924], [1.539, 5.418, -6.924], [0.0, 4.345, -6.936], [0.0, -0.009, -6.936], [-1.539, 6.531, -5.377], [0.0, 7.616, -5.401], [-1.539, 2.177, -5.377], [0.0, 3.262, -5.4], [-3.079, 4.354, -3.848], [-1.539, 5.442, -3.848], [0.0, 4.354, -3.848], [1.539, 5.442, -3.848], [-1.539, 6.531, -2.309], [0.0, 7.619, -2.309], [-1.539, 2.177, -2.309], [0.0, 3.265, -2.309], [-3.079, 4.354, -0.77], [-1.539, 5.442, -0.77], [0.0, 4.354, -0.77], [1.539, 5.442, -0.77], [-1.539, 6.531, 0.77], [0.0, 7.619, 0.77], [-1.539, 2.177, 0.77], [0.0, 3.265, 0.77], [-3.079, 4.354, 2.309], [-1.539, 5.442, 2.309], [0.0, 4.354, 2.309], [1.539, 5.442, 2.309], [-1.539, 6.531, 3.848], [0.0, 7.619, 3.848], [-1.539, 2.177, 3.848], [0.0, 3.265, 3.848], [-3.079, 4.353, 5.384], [-1.539, 5.44, 5.393], [0.0, 4.352, 5.385], [1.539, 5.44, 5.393], [1.539, 2.173, 6.926], [-1.54, 2.173, 6.926], [0.0, 3.261, 6.932], [-0.0, 7.615, 6.932], [0.0, -0.004, 8.458], [0.0, 4.35, 8.458], [1.54, 5.434, 8.48], [-1.54, 5.435, 8.48], [-0.0, 3.236, 10.004], [-0.0, 7.59, 10.004], [1.539, 2.163, 10.017], [-1.54, 2.162, 10.017], [-0.001, 4.36, 11.51], [-0.001, 0.006, 11.51], [-1.541, 5.472, 11.571], [1.538, 5.472, 11.57], [-0.001, 6.586, 12.865], [-0.001, 2.232, 12.865], [-1.54, 4.403, 13.668], [1.539, 4.403, 13.668], [-1.539, 2.156, 14.612], [-1.539, 6.509, 14.612], [0.002, 5.592, 14.948], [0.002, 1.239, 14.948], [0.002, 3.35, 15.88], [0.002, 7.703, 15.88], [-1.537, 5.519, 16.755], [1.542, 5.519, 16.755], [-1.536, 3.418, 17.684], [1.542, 3.418, 17.684], [0.002, 8.677, 18.044], [0.002, 4.323, 18.044], [0.002, 6.576, 18.966], [0.002, 2.222, 18.966], [-1.536, 4.398, 19.847], [1.543, 4.398, 19.847], [1.543, 6.499, 20.768], [-1.536, 6.499, 20.768], [0.004, 1.242, 21.127], [0.004, 5.595, 21.127], [0.004, 7.694, 22.055], [0.004, 3.341, 22.055]]}, "structure_relaxed_in_r2scan": {"lattice_angstrom": [[3.079, 4.354, 0.0], [-3.079, 4.354, 0.0], [0.001, 4.347, 35.715]], "species": ["Ti", "Ti", "B", "B", "B", "B", "Ti", "Ti", "Ti", "Ti", "C", "C", "Si", "Si", "C", "C", "Si", "Si", "Si", "C", "Si", "C", "Si", "C", "Si", "C", "Si", "C", "Si", "C", "Si", "C", "Si", "C", "Si", "C", "Si", "C", "Si", "C", "Si", "C", "Si", "C", "Si", "C", "Si", "C", "Si", "C", "Si", "Si", "C", "C", "Si", "Si", "C", "C", "C", "C", "Si", "Si", "Si", "Si", "C", "C", "Ti", "Ti", "Ti", "Ti", "B", "B", "B", "B", "Ti", "Ti", "Ti", "Ti", "B", "B", "B", "B", "Ti", "Ti", "Ti", "Ti", "B", "B", "B", "B", "Ti", "Ti"], "cartesian_positions_angstrom": [[1.54, 5.54, -12.798], [-1.539, 5.54, -12.798], [-1.539, 3.424, -11.878], [1.54, 3.424, -11.878], [0.0, 4.352, -11.521], [0.0, -0.002, -11.521], [0.0, 6.591, -10.59], [0.0, 2.237, -10.59], [-1.539, 4.382, -9.778], [1.54, 4.382, -9.778], [0.0, 3.304, -8.491], [0.0, 7.658, -8.491], [1.54, 2.165, -8.447], [-1.539, 2.165, -8.447], [-1.539, 5.427, -6.913], [1.54, 5.426, -6.913], [0.0, 4.351, -6.945], [0.0, -0.003, -6.945], [-1.539, 6.534, -5.382], [0.0, 7.619, -5.395], [-1.539, 2.18, -5.382], [0.0, 3.265, -5.395], [-3.079, 4.354, -3.848], [-1.539, 5.442, -3.848], [0.0, 4.354, -3.848], [1.539, 5.442, -3.848], [-1.539, 6.531, -2.309], [0.0, 7.619, -2.309], [-1.539, 2.177, -2.309], [0.0, 3.265, -2.309], [-3.079, 4.354, -0.77], [-1.539, 5.442, -0.77], [0.0, 4.354, -0.77], [1.539, 5.442, -0.77], [-1.539, 6.531, 0.77], [0.0, 7.619, 0.77], [-1.539, 2.177, 0.77], [0.0, 3.265, 0.77], [-3.079, 4.354, 2.309], [-1.539, 5.442, 2.309], [0.0, 4.354, 2.309], [1.539, 5.442, 2.309], [-1.539, 6.531, 3.848], [0.0, 7.619, 3.848], [-1.539, 2.177, 3.848], [0.0, 3.265, 3.848], [-3.078, 4.354, 5.388], [-1.539, 5.442, 5.391], [0.0, 4.353, 5.388], [1.539, 5.442, 5.391], [1.539, 2.176, 6.932], [-1.538, 2.175, 6.932], [0.0, 3.264, 6.929], [0.0, 7.616, 6.928], [0.0, -0.0, 8.463], [0.0, 4.354, 8.464], [1.54, 5.438, 8.478], [-1.539, 5.438, 8.478], [0.0, 3.246, 9.995], [0.0, 7.601, 9.994], [1.54, 2.171, 10.027], [-1.539, 2.171, 10.027], [0.0, 4.339, 11.528], [0.0, -0.015, 11.528], [-1.539, 5.478, 11.573], [1.54, 5.478, 11.573], [0.001, 6.555, 12.861], [0.001, 2.202, 12.861], [-1.539, 4.41, 13.672], [1.54, 4.41, 13.672], [-1.538, 2.17, 14.604], [-1.538, 6.524, 14.604], [0.001, 5.596, 14.961], [0.001, 1.242, 14.961], [0.001, 3.358, 15.881], [0.001, 7.712, 15.881], [-1.538, 5.529, 16.752], [1.54, 5.529, 16.752], [-1.538, 3.416, 17.675], [1.54, 3.416, 17.675], [0.001, 8.688, 18.037], [0.001, 4.334, 18.037], [0.001, 6.576, 18.963], [0.001, 2.223, 18.963], [-1.538, 4.399, 19.836], [1.54, 4.399, 19.836], [1.54, 6.511, 20.762], [-1.538, 6.511, 20.762], [0.001, 1.239, 21.124], [0.001, 5.593, 21.124], [0.001, 7.705, 22.046], [0.001, 3.351, 22.046]]}}], "notes_on_the_results": {"notes": ["at electron barriers under 0.02 eV the Fermi level is inside r²SCAN's own conduction band, whose electrons may hold the barrier up", "the search could add or remove atoms at the chemical potentials given, as if from a reservoir, and the interface energy includes what that gained; had the two crystals been their only source, with pure elements left over, the same cells would give 2.05 J/m², or less if those elements reacted in turn"]}, "run_times": ["structure search with the learned potential PET-MAD, 4 runs (92 to 190 atoms): 869 to 1,372 s each on 16 vCPUs (AMD EPYC).", "r²SCAN relaxation in our DFT code (92 atoms): 108 s on 16 vCPUs (AMD EPYC).", "r²SCAN single point in our DFT code (92 atoms): 125 s on 16 vCPUs (AMD EPYC)."]}